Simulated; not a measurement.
{"formula": "K2PmScSe4", "space_group": "P2/m", "property": "relaxed structure and formation energy", "method": {"name": "r²SCAN+rVV10", "program": "our DFT code"}, "notes": ["A learned potential took the relaxation's first steps, and DFT finished it. No distortion of lower symmetry was looked for, except any that an order of spins or orbitals brings, so the crystal may be unstable against one.", "The hull is built from a list of measured and predicted phases of these elements, in the same method. Most of those were relaxed by a learned potential and then loosely by DFT, which in a few left the potential's cell as it was.", "The density takes Pm's mass number as 145.", "A label such as K1 counts that element's sites, in the structure's order.", "The formation energy is relative to bcc K, double hcp Pm, hcp Sc (ferromagnetic in r²SCAN+rVV10, unlike the real metal; the moments lower that metal by about 40 meV per Sc atom) and trigonal Se.", "Our list of phases has no other structure of this formula, so none was compared.", "Pm is calculated as trivalent, with its 4f electrons held in the core, so their moment and levels are left out. Its PAW file is pslibrary's, regenerated with an added f projector that was set by agreement with VASP.", "Holding 4f in the core leaves false steps in formation energy from one lanthanide to the next. The energy above the hull mostly cancels these steps. A frozen 4f shell overstates the lanthanides' contraction. In our r²SCAN tests against measured cells, insulators' volumes were typically 2% too large with Pr or Nd and 1 to 2% too small with Dy to Tm, against 0.5% too large with Y, La or Lu.", "Promethium has no stable isotope, so this crystal is radioactive.", "The gap in r²SCAN+rVV10 is typically 20 to 30% too narrow, by our tests."], "values": {"formation_energy_eV_per_atom": -1.945, "energy_above_hull_meV_per_atom": 22, "band_gap_eV": 1.82, "gap_is_direct": false, "least_direct_gap_eV": 1.85, "density_g_per_cm3": 4.34, "volume_Å3_per_atom": 27.94, "magnetic_order_without_4f_moments": "none", "dimensions_of_bonding": 3, "is_polar": false, "nearest_neighbours_Å": {"Sc–Se": 2.76, "Pm–Se": 2.91, "K–Se": 3.2}, "neighbours": {"K1": "6 Se at 3.33 Å [KSe₆ octahedron, angles 77 to 103°]", "K2": "6 Se (4 at 3.20 and 2 at 3.21 Å) [KSe₆ octahedron, angles 76 to 104°]", "Pm": "6 Se (4 at 2.91 and 2 at 2.92 Å) [PmSe₆ octahedron, angles 84 to 96°]", "Sc": "6 Se (2 at 2.76 and 4 at 2.78 Å) [ScSe₆ octahedron, angles 84 to 96°]", "Se1": "1 Sc at 2.76 Å, 2 Pm at 2.91 Å and 3 K (2 at 3.20 and 1 at 3.33 Å)", "Se2": "2 Sc at 2.78 Å, 1 Pm at 2.92 Å and 3 K (1 at 3.21 and 2 at 3.33 Å)"}, "lowest_mixture_of_other_formulas": [{"formula": "KPmSe2", "space_group": "R-3m", "share_of_atoms": 0.5, "formation_energy_eV_per_atom": -2.043, "structure_is_by_analogy": true}, {"formula": "KScSe2", "space_group": "R-3m", "share_of_atoms": 0.5, "formation_energy_eV_per_atom": -1.891, "structure_is_by_analogy": true}], "energy_above_that_mixture_meV_per_atom": 22}, "structure": {"cell": {"a": 7.165, "b": 4.133, "c": 7.915, "beta": 107.52}, "sites": [["K", "1a", 0, 0, 0], ["K", "1e", 0.5, 0.5, 0], ["Pm", "1f", 0, 0.5, 0.5], ["Sc", "1g", 0.5, 0, 0.5], ["Se", "2m", 0.253, 0, 0.7087], ["Se", "2n", 0.2817, 0.5, 0.2991]], "relaxed_in": "r²SCAN+rVV10", "before_relaxation": {"source": "a calculated one from the Alexandria database", "space_group": "P2/m", "cell": {"a": 7.226, "b": 4.174, "c": 8.034, "beta": 107.41}, "sites": [["K", "1a", 0, 0, 0], ["K", "1e", 0.5, 0.5, 0], ["Pm", "1f", 0, 0.5, 0.5], ["Sc", "1g", 0.5, 0, 0.5], ["Se", "2m", 0.252, 0, 0.706], ["Se", "2n", 0.2827, 0.5, 0.3016]]}}, "notes_on_the_results": {"notes": ["Through its 6 Se, Pm shares edges with 2 Pm and 4 Sc. Through its 6 Se, Sc shares edges with 4 Pm and 2 Sc. That count leaves out K.", "No moments survive from a start with parallel spins.", "The band gap is indirect, from Γ to the zone-boundary point k = (0.5, 0.5, −0.5). The least direct gap lies at Γ. Here k is in the reciprocal axes of the conventional cell."], "on_the_method": {"known_error": "On compounds with a large volume per atom in our tests, it missed measured formation enthalpies by 0.06 eV per atom and volumes by 1.7% on average. Its competing phases and elements may have used any of our builds. Put on one zero, their energies agreed within 0.13 meV per atom in nine of ten, but about one magnetic run in fifty ended in another state."}}, "run_times": {"relaxation_and_ground_state": ["The learned potential PET-OMat, first guess at the structure, which DFT may not use (8 atoms): 14 s on 4 vCPUs (AMD EPYC).", "Our DFT code, r²SCAN+rVV10 single point, 2 runs (8 atoms): 8 s (48 k-points, spin-polarised) and 10 s (168 k-points) on 4 vCPUs (AMD EPYC).", "Our DFT code, r²SCAN+rVV10 relaxation (8 atoms, 48 k-points, 5 steps): 9 s on 4 vCPUs (AMD EPYC).", "Our DFT code, r²SCAN+rVV10 single point with band energies (8 atoms, 48 k-points, bands at 96 k-points): 5 s on 16 vCPUs (AMD EPYC).", "Our DFT code, r²SCAN+rVV10 single point with band energies (8 atoms, 48 k-points, bands at 21 k-points): 5 s on 4 vCPUs (AMD EPYC).", "Together these used 4.4 vCPU-minutes."]}}